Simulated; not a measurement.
{"formula": "SrLaY2Ru", "space_group": "P4/mmm", "property": "orbital make-up of the electronic states", "method": {"name": "r²SCAN, with Löwdin's projections of the states", "program": "our DFT code", "known_error": "In our tests on 61 crystals, our DFT code and VASP agreed within 0.05 eV on a centre and 1 point on a share nine times in ten, but another choice of orbitals often changes a share by 10 to 60% of itself, and typically moves a centre by 0.1 eV, or by 0.3 for an early metal's d and 0.7 for a metal's p."}, "notes": ["Our DFT code projects the states on free atoms' orbitals, made orthogonal by Löwdin's method, and our own script averages over energy, so counts and shares are approximate.", "A shell's centre is the mean energy of the middle 80% of its filled states, over all its element's atoms, and its marks are the means around their 10% and 90% points. Its count includes its share of the bonds, so a formally empty shell has one too.", "Energies are from the Fermi level, and states are counted down to −12 eV, or −17 for La 5d and Y 4d. A shell may have gaps between its marks, so its centre is a mean and needn't be a level. Weight in a distant band can pull a mark far out, and the centre too.", "Densities of states are of both spins, and are converged to about 5%, except beside narrow peaks and in dips. Those at the Fermi level are averaged over about 0.1 eV, so beside a steep edge they take in its tail.", "The rest of the states lies in shells that aren't named, such as most elements' outer s, or in no orbital, as between the atoms. Most metals' empty p shells aren't projected on, so their neighbours' counts and shares take in part of that weight.", "The empty d shell of Sr is projected on for the shares, and not for the counts.", "The d shells of Sr, La and Y are wide enough to take in part of the neighbours' states, so their weight in the filled states and at the Fermi level can be too high.", "The f shell of La is empty in the free atom, so its count is mixed in from other states, and its weight in the filled states and at the Fermi level depends much on the projection."], "structure": {"cell": {"a": 5.574, "c": 5.578}, "sites": [["Sr", "1a", 0, 0, 0], ["La", "1c", 0.5, 0.5, 0], ["Y", "2e", 0, 0.5, 0.5], ["Ru", "1d", 0.5, 0.5, 0.5]], "relaxed_in": "r²SCAN", "starting_structure": "a calculated one from the Alexandria database"}, "values": {"filled_shells": {"La 5d": {"electrons_per_atom": 2.4, "centre_eV": -1.56, "lower_mark_eV": -2.7, "upper_mark_eV": -0.2}, "La 4f": {"electrons_per_atom": 0.2, "centre_eV": -1.41, "lower_mark_eV": -2.4, "upper_mark_eV": -0.1}, "Y 4d": {"electrons_per_atom": 1.9, "centre_eV": -1.51, "lower_mark_eV": -2.7, "upper_mark_eV": -0.3}, "Ru 4d": {"electrons_per_atom": 7.5, "centre_eV": -2.23, "lower_mark_eV": -2.7, "upper_mark_eV": -1.3}}, "states_at_the_fermi_level_per_eV_per_atom": 0.71, "mean_states_per_eV_per_atom_in_ranges_from_the_fermi_level": {"−1.5 to 0 eV": 0.88, "−0.3 to 0 eV": 0.82, "0 to 0.3 eV": 0.99, "0 to 1.5 eV": 1.34}, "shares_at_the_fermi_level_percent": {"Y 4d": 32, "La 5d": 24, "Sr 4d": 15, "Ru 4d": 7, "La 4f": 3, "the rest": 19}, "states_at_the_fermi_level_per_eV_per_atom_of_its_element": {"Sr 4d": 0.54, "La 5d": 0.85, "La 4f": 0.098, "Y 4d": 0.57, "Ru 4d": 0.25}}, "ground_state": {"method": "r²SCAN", "program": "our DFT code", "energy_above_hull_meV_per_atom": 88, "magnetic_order": "none"}, "notes_on_the_results": {"notes": ["Within 1.5 eV of the Fermi level the density of states, per eV and atom and averaged over about 0.1 eV, is highest (1.88) at +0.50 eV. Within 1.5 eV of the Fermi level it is lowest (0.54) at −0.50 eV."]}, "run_times": {"this_property": ["Our DFT code, r²SCAN single point with density of states, 2 runs (5 atoms, 7×7×7 k-mesh, 12×12×12 k-mesh for the density of states): 38 to 55 s each on 4 vCPUs (Intel Xeon).", "Of these, the runs added for the analysis of the shells (methods run: r²SCAN) used 2.5 vCPU-minutes.", "Of these, the runs added for the analysis of the Fermi level (methods run: r²SCAN) used 3.7 vCPU-minutes.", "A calculation may also rest on runs that weren't added for it."]}}